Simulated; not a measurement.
{"stack_from_the_bottom_up": "W(110) | Ni2Si(010)", "subject": "The electrical resistance and the adhesion of a clean, sharp join of two conductors, as at the floor of a via in a chip's wiring.", "series": ["Sharp joins with W(110) (what changes is the other conductor, and with it the match of the lattices)", "Sharp joins with Ni2Si(010) (what changes is the other conductor, and with it the match of the lattices)"], "method": {"structure": "Plane-wave PAW r²SCAN in our DFT code, at 0 K, with a smooth cutoff centred on 480 eV and no spin–orbit coupling. The slab has 129 atoms and 66 Å², with vacuum beyond it and a dipole correction. Its crystals share one plane lattice, at which each bulk was relaxed along the normal. Each lead's outer planes keep that bulk's spacing, and the upper ones move as one block. The rest was relaxed with 12 k-points in the plane and 0.2 eV of Gaussian smearing, without spin.", "search": "The learned potentials PET-MAD-XS and PET-MAD proposed forms, in 360 relaxations and short anneals. Those varied each crystal's translation and twin, and the number of each lead's atoms at its face (by whole formula units), which come from or go to its bulk. 2 of 2 independent searches ended within 0.01 J/m² of PET-MAD's lowest. r²SCAN relaxed 3 forms, and the lowest that kept both leads' crystals whole is given. The faces, their terminations and orientation, and the repeat were chosen, and not searched. The interfaces were kept sharp, so mixing and reaction weren't tried.", "resistance": "Landauer transmission at zero bias between two semi-infinite perfect crystals, from plane-wave PAW DFT in our DFT code, in r²SCAN, PBEsol, LAK (the meta-GGA of Lebeda, Aschebrock and Kümmel) and PBEsol+SOC (with spin–orbit coupling), all on one structure. The junction's potential comes from a slab of 234 atoms, with about 15 Å or more of each crystal, k-points that span 38 Å or more, a Gaussian smearing of 0.1 eV and no search for lower electronic states. Each crystal's potential comes from a bulk run of its own. The plane waves fade out smoothly around 480 eV in r²SCAN, 360 eV in PBEsol, 570 eV in LAK and 360 eV in PBEsol+SOC. The conductance per area, G, is averaged over the electrons' energies at 300 K, with the atoms at rest, and is summed over 74 inequivalent k-points in r²SCAN, on a fixed mesh of 12×12. With G₁ and G₂ the perfect crystals' ballistic conductances, the specific resistance is 1/G − (1/G₁ + 1/G₂)/2, a formula that takes the arriving electrons' directions to be randomised. 1 fΩ m² is 10⁻¹⁵ Ω m².", "adhesion": "The work of adhesion parts two materials. A bare lead is left with a perfect, pure face, for which any atoms come from or go to its bulk. Each half keeps the stack's plane lattice, and was shaken and relaxed by r²SCAN, with no search for reconstructions. The energies are single points with 26 k-points and 0.15 eV of smearing, extrapolated to none, each with a search for lower electronic states, which tries other magnetic orders in r²SCAN only. PBEsol and RPBE use r²SCAN's structures, scaled evenly to their own mean volume of the two leads."}, "checks_and_errors": {"resistance": "This method missed its lab check. On sharp joins of 27 pairs of elemental metals, the main method differed from the resistances measured in cold, mostly sputtered multilayers by a factor of 1.8 on average, with 16 too high, and several off by over threefold. A magnet counted by a quarter of the sum of its two spins' resistances. Without the 4 pairs that mix most in those samples the mean factor was 1.6. Where two pairs' measurements differ by over 75%, it ordered them rightly 83% of the time. Through a layer of h-BN it was many orders of magnitude under the one measurement, whose transferred sheet may not have been in clean contact. We found no usable measurement for a conducting liner, a residue or a compound's join. As a second code, SIESTA with TBtrans repeated 88 of our smaller junctions in PBEsol, on the same structures and by the same formula. Of those, 53 had a liner or residue, and 81 were drawn at random. It gave no result on 2 more. It hadn't finished 2 more. Our DFT code's whole resistance differed from SIESTA's by a median 1.9%, and by at most 17%.", "adhesion": "Works of adhesion missed our lab check, on 12 similar pairs, nearly all with Cu. Clean cells at 0 K differed from the measurements, most of which were made hot, by 99% of their size on average (10 too high).", "our_tests_of_these_stacks": "In 12 stacks, longer leads with refined k-points moved the resistance by under 4%, but by 9% through graphene. In eight, denser k-points moved the work by under 1%. Relaxing 4 Å more of each lead moved the work by up to 3%, and the resistance by up to 4% in six joins and by 5, 9 and 21% through three crystalline films. In 12 joins drawn at random, a search of twice the effort from another seed found a form over 0.01 J/m² lower once, by 0.02 J/m². Another orientation can change both values far more. ", "limits": "A real join is often rough, mixed or contaminated. A small repeat has no widely spaced misfit dislocations, and fixes the crystals' orientation and strain."}, "layers_in_r²SCAN": {"lower W": {"crystal": "bcc", "surface_cells": 9, "principal_strains_in_the_plane_percent": [2.1, 1.9], "strain_along_the_normal_percent": -1.6}, "upper Ni2Si": {"crystal": "δ phase", "axes_of_its_indices_A": [4.9, 3.7, 7.0], "surface_cells": 2, "principal_strains_in_the_plane_percent": [-1.8, -2.0], "strain_along_the_normal_percent": 1.7, "least_angle_between_its_closest_rows_and_those_of_the_crystal_below_deg": 6}, "atoms_added_to_the_lower_and_the_upper_lead's_perfect_face": [0, 0]}, "resistance": {"by_method": {"r²SCAN": {"specific_resistance_fOhm_m2": 2.48, "conductance_per_fOhm_m2": 0.2612, "perfect_crystal's_ballistic_conductance_per_fOhm_m2": {"lower W": 0.782, "upper Ni2Si": 0.709}, "percent_of_channels_reflected": {"lower W": 66.6, "upper Ni2Si": 63.2}, "percent_that_must_reflect_for_want_of_a_channel_at_the_same_wavevector_of_this_cell": {"lower W": 19.0, "upper Ni2Si": 10.0}, "change_in_the_resistance_on_every_other_k_point_percent": -2.4}, "PBEsol": {"specific_resistance_fOhm_m2": 2.32, "conductance_per_fOhm_m2": 0.278, "perfect_crystal's_ballistic_conductance_per_fOhm_m2": {"lower W": 0.872, "upper Ni2Si": 0.712}, "percent_of_channels_reflected": {"lower W": 68.1, "upper Ni2Si": 61.0}, "percent_that_must_reflect_for_want_of_a_channel_at_the_same_wavevector_of_this_cell": {"lower W": 24.0, "upper Ni2Si": 7.0}, "change_in_the_resistance_on_every_other_k_point_percent": -4.6}, "LAK": {"specific_resistance_fOhm_m2": 2.73, "conductance_per_fOhm_m2": 0.2399, "perfect_crystal's_ballistic_conductance_per_fOhm_m2": {"lower W": 0.692, "upper Ni2Si": 0.695}, "percent_of_channels_reflected": {"lower W": 65.3, "upper Ni2Si": 65.5}, "percent_that_must_reflect_for_want_of_a_channel_at_the_same_wavevector_of_this_cell": {"lower W": 16.0, "upper Ni2Si": 16.0}, "change_in_the_resistance_on_every_other_k_point_percent": -3.1}, "PBEsol+SOC": {"specific_resistance_fOhm_m2": 2.62, "conductance_per_fOhm_m2": 0.2477, "perfect_crystal's_ballistic_conductance_per_fOhm_m2": {"lower W": 0.711, "upper Ni2Si": 0.705}, "percent_of_channels_reflected": {"lower W": 65.2, "upper Ni2Si": 64.8}, "percent_that_must_reflect_for_want_of_a_channel_at_the_same_wavevector_of_this_cell": {"lower W": 15.0, "upper Ni2Si": 15.0}, "change_in_the_resistance_on_every_other_k_point_percent": 0.9}}, "range_across_methods_as_percent_of_their_mean": 15.9, "what_it_adds_to_a_via_of_10_by_10_nm_in_r²SCAN_ohm": 24.8, "specific_resistance_if_the_join_scattered_every_electron_at_random_from_r²SCAN's_leads_fOhm_m2": 1.34}, "adhesion": {"lower W | upper Ni2Si": {"work_of_adhesion_J_m2": {"r²SCAN": 4.46, "PBEsol": 4.68, "RPBE": 3.76}, "work_functions_of_the_parted_faces_in_r²SCAN_eV": {"lower half": 4.72, "upper half": 5.08}}}, "with_copper_for_comparison": {"Cu(111) | W(110)": {"specific_resistance_fOhm_m2": {"r²SCAN": 3.02, "PBEsol": 2.52, "LAK": 4.1, "PBEsol+SOC": 2.96}, "work_of_adhesion_J_m2": {"r²SCAN": 3.84, "PBEsol": 4.06, "RPBE": 3.1}}, "Cu(111) | Ni2Si(010)": {"specific_resistance_fOhm_m2": {"r²SCAN": 0.943, "PBEsol": 0.93, "LAK": 0.982}, "work_of_adhesion_J_m2": {"r²SCAN": 3.07, "PBEsol": 3.25, "RPBE": 2.3}}}, "bonds_and_charges_in_r²SCAN": {"lower W | upper Ni2Si": {"spacing_of_the_two_first_layers_A": 2.19, "their_ranges_of_heights_A": [0.12, 0.19], "pairs_of_the_two_materials": {"W-Si": {"shortest_A": 2.53, "within_3.07_A": {"per_nm2": 12.0, "mean_A": 2.58}}, "W-Ni": {"shortest_A": 2.47, "within_3.3_A": {"per_nm2": 33.1, "mean_A": 2.75}}}, "atoms_at_the_interface": {"lower W": {"W": {"atoms": 9, "mean_bader_charge_e": 0.18}}, "upper Ni2Si": {"Si": {"atoms": 4, "mean_bader_charge_e": 0.29}, "Ni": {"atoms": 8, "mean_bader_charge_e": -0.33}}}}, "the leads' deeper relaxed planes": {"lower W": {"W": {"atoms": 18, "mean_bader_charge_e": 0.01}}, "upper Ni2Si": {"Si": {"atoms": 12, "mean_bader_charge_e": 0.61}, "Ni": {"atoms": 24, "mean_bader_charge_e": -0.32}}}, "net_bader_charge_e_per_nm2": {"lower W": 2.6, "upper Ni2Si": -2.6}}, "structure": {"about": "The relaxed slab. Its first 18 atoms and its next 36 are perfect crystal, which the lower and the upper lead continue.", "cell_A": [[8.4016, 0.0, 0.0], [2.8192, 7.9144, 0.0], [0.0, 0.0, 36.0]], "atoms_A": [["W", 3.747, 5.276, 8.704], ["W", 0.0, 0.0, 8.704], ["W", 7.474, 2.638, 8.704], ["W", 6.547, 5.276, 8.704], ["W", 2.801, 0.0, 8.704], ["W", 1.873, 2.638, 8.704], ["W", 9.348, 5.276, 8.704], ["W", 5.601, 0.0, 8.704], ["W", 4.674, 2.638, 8.704], ["W", 4.683, 6.595, 6.5], ["W", 0.937, 1.319, 6.5], ["W", 8.411, 3.957, 6.5], ["W", 7.484, 6.595, 6.5], ["W", 3.737, 1.319, 6.5], ["W", 2.81, 3.957, 6.5], ["W", 10.284, 6.595, 6.5], ["W", 6.538, 1.319, 6.5], ["W", 5.61, 3.957, 6.5], ["Si", 8.101, 0.754, 25.066], ["Si", 5.31, 4.711, 25.066], ["Si", 5.142, 1.63, 25.066], ["Si", 2.351, 5.587, 25.066], ["Ni", 7.568, 5.318, 25.066], ["Ni", 1.958, 1.361, 25.066], ["Ni", 6.632, 7.621, 25.066], ["Ni", 9.423, 3.664, 25.066], ["Ni", 9.168, 7.241, 25.066], ["Ni", 3.557, 3.284, 25.066], ["Ni", 7.075, 2.802, 25.066], ["Ni", 4.284, 6.759, 25.066], ["Si", 2.092, -0.001, 26.946], ["Si", 7.702, 3.956, 26.946], ["Si", 7.87, 7.037, 26.946], ["Si", 2.259, 3.08, 26.946], ["Ni", 5.444, 3.349, 26.946], ["Ni", 2.653, 7.306, 26.946], ["Ni", 6.38, 1.046, 26.946], ["Ni", 3.589, 5.004, 26.946], ["Ni", 3.844, 1.426, 26.946], ["Ni", 9.455, 5.383, 26.946], ["Ni", 5.937, 5.865, 26.946], ["Ni", 8.729, 1.908, 26.946], ["Si", 8.101, 0.754, 28.826], ["Si", 5.31, 4.711, 28.826], ["Si", 5.142, 1.63, 28.826], ["Si", 2.351, 5.587, 28.826], ["Ni", 7.568, 5.318, 28.826], ["Ni", 1.958, 1.361, 28.826], ["Ni", 6.632, 7.621, 28.826], ["Ni", 9.423, 3.664, 28.826], ["Ni", 9.168, 7.241, 28.826], ["Ni", 3.557, 3.284, 28.826], ["Ni", 7.075, 2.802, 28.826], ["Ni", 4.284, 6.759, 28.826], ["W", 0.925, 1.333, 15.336], ["W", 8.357, 3.992, 15.303], ["W", 7.551, 6.625, 15.315], ["W", 3.694, 1.301, 15.368], ["W", 2.721, 3.911, 15.293], ["W", 10.356, 6.612, 15.246], ["W", 6.55, 1.285, 15.34], ["W", 5.544, 3.923, 15.291], ["W", 4.753, 6.593, 15.264], ["W", 1.868, 2.631, 13.125], ["W", 9.344, 5.275, 13.108], ["W", 5.596, 0.002, 13.121], ["W", 4.669, 2.629, 13.129], ["W", 3.749, 5.267, 13.101], ["W", 0.004, 0.004, 13.112], ["W", 7.465, 2.643, 13.128], ["W", 6.553, 5.281, 13.117], ["W", 2.805, 0.006, 13.121], ["W", 2.812, 3.956, 10.919], ["W", 10.281, 6.596, 10.915], ["W", 6.536, 1.318, 10.918], ["W", 5.611, 3.952, 10.918], ["W", 4.682, 6.592, 10.918], ["W", 0.935, 1.32, 10.912], ["W", 8.409, 3.954, 10.921], ["W", 7.482, 6.594, 10.92], ["W", 3.735, 1.319, 10.915], ["Si", 8.015, 1.121, 17.537], ["Si", 5.234, 5.181, 17.468], ["Si", 5.073, 1.301, 17.488], ["Si", 2.155, 5.264, 17.405], ["Ni", 7.64, 5.327, 17.537], ["Ni", 2.092, 1.419, 17.596], ["Ni", 6.303, 7.403, 17.496], ["Ni", 9.209, 3.392, 17.564], ["Ni", 9.304, 7.296, 17.517], ["Ni", 3.859, 3.258, 17.502], ["Ni", 6.66, 3.028, 17.429], ["Ni", 3.64, 7.087, 17.416], ["Si", 4.804, 7.858, 19.376], ["Si", 7.64, 3.901, 19.385], ["Si", 7.89, 7.065, 19.33], ["Si", 2.343, 3.117, 19.341], ["Ni", 5.369, 3.389, 19.521], ["Ni", 10.94, 7.34, 19.552], ["Ni", 6.377, 1.138, 19.386], ["Ni", 3.586, 5.111, 19.269], ["Ni", 3.847, 1.349, 19.413], ["Ni", 9.444, 5.326, 19.38], ["Ni", 5.979, 5.878, 19.494], ["Ni", 8.785, 1.903, 19.516], ["Si", 8.091, 0.769, 21.355], ["Si", 5.308, 4.728, 21.332], ["Si", 5.12, 1.644, 21.298], ["Si", 2.33, 5.589, 21.265], ["Ni", 7.602, 5.3, 21.305], ["Ni", 1.991, 1.346, 21.317], ["Ni", 6.639, 7.601, 21.31], ["Ni", 9.444, 3.65, 21.29], ["Ni", 9.129, 7.264, 21.282], ["Ni", 3.536, 3.314, 21.279], ["Ni", 7.07, 2.805, 21.311], ["Ni", 4.272, 6.754, 21.305], ["Si", 2.092, -0.006, 23.181], ["Si", 7.706, 3.96, 23.182], ["Si", 7.879, 7.027, 23.18], ["Si", 2.267, 3.08, 23.174], ["Ni", 5.441, 3.347, 23.189], ["Ni", 2.654, 7.304, 23.194], ["Ni", 6.374, 1.043, 23.18], ["Ni", 3.584, 5.003, 23.174], ["Ni", 3.842, 1.422, 23.189], ["Ni", 9.463, 5.378, 23.179], ["Ni", 5.941, 5.87, 23.195], ["Ni", 8.732, 1.919, 23.202]]}, "run_times": ["r²SCAN relaxation of a bulk crystal, in our DFT code (1 atoms): 6 s on 16 vCPUs (AMD EPYC).", "r²SCAN relaxation of a bulk crystal, in our DFT code (12 atoms): 43 s on 8 vCPUs (AMD EPYC).", "r²SCAN relaxation of the bulk crystals on their common plane lattice, in our DFT code (12 atoms): 41 s on 16 vCPUs (AMD EPYC).", "search for the stack's forms with the learned potentials PET-MAD-XS and PET-MAD, 2 runs (129 atoms): 568 to 670 s each on 16 vCPUs (Intel Xeon).", "r²SCAN relaxation of the stack, in our DFT code, 3 runs (129 atoms): 392 to 988 s each on 16 vCPUs (AMD EPYC, Intel Xeon).", "r²SCAN single point, in our DFT code (129 atoms): 1,255 s on 32 vCPUs (Intel Xeon).", "r²SCAN relaxation of one of the parted halves, in our DFT code, 2 runs (45 to 84 atoms): 144 to 464 s each on 16 vCPUs (Intel Xeon).", "r²SCAN single point, in our DFT code, 2 runs (45 to 84 atoms): 515 to 1,433 s each on 16 vCPUs (AMD EPYC, Intel Xeon).", "PBEsol relaxation of a bulk crystal, in our DFT code, 2 runs (1 to 12 atoms): 9 to 23 s each on 16 vCPUs (AMD EPYC).", "PBEsol single point, in our DFT code, 2 runs (45 to 84 atoms): 315 to 346 s each on 16 vCPUs (AMD EPYC).", "RPBE relaxation of a bulk crystal, in our DFT code, 2 runs (1 to 12 atoms): 6 to 22 s each on 16 vCPUs (AMD EPYC).", "RPBE single point, in our DFT code, 2 runs (45 to 84 atoms): 355 to 869 s each on 16 vCPUs (AMD EPYC, Intel Xeon).", "PBEsol single point, in our DFT code (129 atoms): 866 s on 32 vCPUs (Intel Xeon).", "RPBE single point, in our DFT code (129 atoms): 834 s on 32 vCPUs (Intel Xeon).", "r²SCAN transmission in our DFT code (234 atoms): 3,677 s on 32 vCPUs (Intel Xeon).", "PBEsol transmission in our DFT code (234 atoms): 2,319 s on 32 vCPUs (AMD EPYC 9755).", "LAK transmission in our DFT code (234 atoms): 5,610 s on 32 vCPUs (Intel Xeon).", "PBEsol+SOC transmission in our DFT code (234 atoms): 504 s on one H100."]}